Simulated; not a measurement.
{"title": "SiH₂ leaving (*Si)₂SiH₂, on Si(100)-(2×1), with one H on each dimer atom (after 1 H₂)", "sort": "desorption of a product", "process": "chemical etching, by neutral molecules or atoms in a vacuum, with no ions, light or solvent", "equation": "(*Si)₂SiH₂ → the surface without it + SiH₂(g)", "notation": "A star marks an atom that is bound to the rest of the solid, a dot a dangling bond, and (g) one molecule or atom in the gas.", "surface": "Si(100)-(2×1), with one H on each dimer atom. The surface had already been through (*Si)₂(*SiH)SiH + H₂(g) → (*Si)₂SiH₂ + *SiH₂. Each earlier step gave the lowest such product that a search found, whatever its barrier.", "series": [{"series": "A surface atom desorbs with its end groups (the atom's end groups: H₂; the atom's bonds to the solid: 2; the earlier steps: 1 × H₂; what leaves with it: H₂)", "what_changes": "the surface and its site", "here": "Si(100)-(2×1), with one H on each dimer atom; site 1; (*Si)₂SiH₂"}], "method": {"slab": "The slab was cut from the bulk crystal, with 7 atomic layers and an H-capped back. The lowest 2 layers and their H are held. For this record DFT relaxed all but the 32 held atoms of the slab's 82 (Si₅₆H₂₆), in a periodic cell of 10.87 by 10.87 Å at 90° (1.18 nm²) that is 25 Å high. The cell's sides and the held atoms' places were set beforehand, with our DFT code, another plane-wave PAW code.", "dft": "Plane-wave PAW DFT in VASP 6.6.1, with a cutoff of 500 eV, a 2×2 mesh of k-points shifted from Γ by 0.5 and 0.5 of a step, Gaussian smearing of 0.01 eV and a dipole correction. Each gas is one molecule in a box, at the same cutoff. The PAW datasets are VASP's H_GW and Si, whose projectors are applied in real space on slabs. Structures were converged on r²SCAN+rVV10's own forces, to 0.03 eV/Å unless a doubt says otherwise, by our optimiser, in which a learned potential only chooses the next point. Each energy is then a single point from a fresh start, with its total moment held at a whole number. Where a closed shell on a slab had orbitals that polarise easily, or a narrow gap, a start with opposed moments was tried too, and a triplet if that won, if the gap was narrow or, in r²SCAN+rVV10, if one atom had filled and empty levels close together. A molecule with a small gap was tried at other total moments. Other methods began from r²SCAN+rVV10's moments, and on a slab kept an open shell's total. The lowest state is given, and that search can miss a lower one. The values in HSE06-D3(BJ), rev-vdW-DF2 and RPBE are such single points on r²SCAN+rVV10's structures, and not those methods' own minima or saddles. RPBE has no dispersion term, so can put a state that dispersion binds, as it does a large adsorbed molecule, far too high. Short launches in RPBE start each run, seed its spins, and print the charges of r²SCAN+rVV10's orbitals, which they then hold still. Their energies and forces, of which VASP can warn, aren't used. HSE06's exact exchange is on VASP's coarser grid (PRECFOCK = Fast), which by an estimate puts about 1% of such cases off by 0.02 to 0.05 eV, or over 10% of a small value.", "search": "Paths were searched with the potential PET-MAD (PET-MAD-S 1.6, learned from r²SCAN without spin), with D3(BJ) added. From 2 choices of reacting atoms it relaxed 80 poses with the bonds half made, tried to climb from 2 of them to saddles, and drove the bonds from 10 other starts, and found 9 paths, repeats included. The choices were of these sorts: directly; with its two neighbours drawn together. 2 of the lowest paths were then tried in DFT. The record gives the lowest, preferring those without side reactions. A lower path, or another reaction altogether, may exist. Beside those counts, a second search from 23 new starts, with another learned potential, offered DFT no further path. The lowest product was also sought by a second search, from new starts.", "clusters": "A value “on a cluster” is the slab's in HSE06-D3(BJ), plus the named method's less HSE06-D3(BJ)'s on H20Si12, which is cut from each structure around the reacting atoms, with H on its 16 cut bonds. A gas is its own cluster. Those runs are PySCF's, all-electron and scalar-relativistic (X2C), with density fitting and no counterpoise correction. The functionals are in x2c-TZVPPall with added diffuse functions, and the VV10 and rVV10 terms are evaluated on densities that were converged without them. Whatever the cluster leaves out, such as most of a molecule's binding by dispersion, stays the hybrid's. As a test of the cut, the change from r²SCAN+rVV10 to HSE06-D3(BJ) in the reaction energy differs by 0.07 eV between cluster and slab, or 1% of that value. In six steps of deposition, ωB97M-V's values on a cluster lay a mean 0.07 eV (6%) from its values on the whole slab in our DFT code, mostly binding more, and 0.19 eV (25%) for one adsorption.", "zero_point_terms": "They are harmonic, from the vibrations of 13 atoms at and around the reacting bonds, with all the others held. DFT's are from central differences of 0.03 Å, which soften the turning of an X–H, so that a free H₂'s or HF's reads up to about 200i cm⁻¹. "}, "known_errors": ["Against seven measured activation energies of eliminations from silanes, halodisilanes and germanes in the gas, r²SCAN+rVV10 with zero-point terms was off by 0.18 eV on average (8%), and missed our mark on the changes between like reactions (0.28 eV off, or about 100% of their mean size). On those molecules ωB97M-V (7%) and CCSD(T) (5%) met our marks. Taking SiF₂, SiCl₂, GeCl₂ or GeBr₂ out of a whole dimer on a perfect (100) terrace needed about twice the energy that their measured desorption temperatures imply (2.1 eV or 93% more, for an assumed prefactor of 10¹⁴ per second), which missed our mark, so a real face probably loses them by another route. These checks, and any counts of repeated searches, are from calculations in our DFT code, another code. The quickest 26 of 28 steps that were searched afresh in both codes had the same sort of outcome, though in one a search found only a part of the path. Their r²SCAN+rVV10 barriers and other energies differed by a mean 0.018 eV (under 2%), and by at most 0.05 eV but for two reaction energies (0.13 and 0.28 eV), whose searches probably found different products. The other 2 weren't compared.", "In a random 44 steps with a whole barrier, a harder search from another seed moved that by a mean 0.04 eV (3%), and lowered no highest saddle by over 0.05 eV, but in two it found only a barrier 0.3 or 0.5 eV (5 or 48%) higher. Of eight with a partial or stray path, it lowered one by 1.05 eV (75% of those barriers' mean). Of 11 with no barrier, it gave a saddle in one. ", "Energies are electronic ones, extrapolated to no smearing, with no zero-point, thermal or entropy terms and no spin–orbit coupling. They hold for this slab and coverage, and the slab's size wasn't varied for this case.", "A surface that earlier steps prepared may not be in its lowest form. "], "doubts": ["This is the flat monohydride, whereas a wafer that was last cleaned in HF is rougher and richer in H."], "reacting_bonds": {"mechanism_searched": "The reacting Si atom and its H₂ are drawn away from every atom that holds them.", "site_and_mechanism": "directly", "bonds_to_break": ["Si49–Si41", "Si49–Si48"]}, "outcome": "No saddle was found. The atoms were dragged into the product's bonding, and fell out of it when they were let go. So as far as it was followed, the step needs only the rise to the products apart. The rest of the way to the gas wasn't calculated.", "values": [{"quantity": "rise with no saddle", "definition": "The energy of the products apart less that of the surface before the step. r²SCAN+rVV10 found no saddle on the way. The other methods didn't test for one.", "eV": {"r²SCAN+rVV10": 4.89, "HSE06-D3(BJ)": 4.98, "rev-vdW-DF2": 4.41, "RPBE": 3.87, "ωB97M-V on a cluster": 4.8}, "agreement": "The slab's 3 methods with dispersion span 0.57 eV, or 12% of r²SCAN+rVV10's value.", "zero_point_term_to_add_eV": {"r²SCAN+rVV10": -0.2}}, {"quantity": "reaction energy", "definition": "The energy of the products apart less that of the surface before the step. It's negative where the step releases energy. The surface after is the lowest of 2 relaxed forms.", "eV": {"r²SCAN+rVV10": 4.89, "HSE06-D3(BJ)": 4.98, "rev-vdW-DF2": 4.41, "RPBE": 3.87, "ωB97M-V on a cluster": 4.8}, "agreement": "The slab's 3 methods with dispersion agree on the sign, and span 0.57 eV, or 12% of r²SCAN+rVV10's value. RPBE, without dispersion, has the same sign as r²SCAN+rVV10.", "zero_point_term_to_add_eV": {"r²SCAN+rVV10": -0.2}}], "notes": ["A separate search over sites and conformers found no product of this equation alone that lies more than 0.05 eV below this path's."], "states": {"about": "All of these are r²SCAN+rVV10's, unless a key names another method. An atom's number is its place in the cell, and a bonded neighbour is any atom within about 1.3 times the sum of the covalent radii, which at a saddle can be a mere contact. Energies count from the surface before the step, with any arriving gas far away. Stiff vibrations are the harmonic ones above 1300 cm⁻¹, of the atoms around the reacting bonds alone. A slab's gap and edges are those of the whole thin slab at its k-points, surface states and underside included, so they aren't the material's own. Those points omit Γ, so they can overstate even the slab's gap, and serve only to compare states. Where a molecule has no bound empty level, its LUMO is a state of its box. The dipole is the whole cell's, and is positive where its positive end is on top. Bader's charges are left out where their basins were doubtful, and on a slab with covalent bonds between like atoms, where their signs can mislead. Hirshfeld's are on another scale, and are usually several times smaller. ", "in_order": [{"state": "the surface before the step", "is": "a minimum", "energy_eV": 0.0, "lengths_Å": {"Si49–Si41": 2.35, "Si49–Si48": 2.35}, "stiff_vibrations_per_cm": [2154, 2156, 2159, 2200], "bonded_neighbours_Å": {"Si41": "Si49 2.35, Si37 2.35, Si50 2.36, Si34 2.37", "Si48": "Si49 2.35, Si36 2.35, Si56 2.36, Si33 2.37", "Si49": "H81 1.49, H73 1.49, Si41 2.35, Si48 2.35"}, "hirshfeld_charges_e": {"Si41": 0.0, "Si48": 0.0, "Si49": 0.13}, "gap_eV": {"r²SCAN+rVV10": 1.75, "HSE06-D3(BJ)": 2.18}, "band_edges_from_the_vacuum_eV": {"r²SCAN+rVV10": {"highest_filled": -5.26, "lowest_empty": -3.52}, "HSE06-D3(BJ)": {"highest_filled": -5.53, "lowest_empty": -3.35}}, "dipole_e_Å": 0.04}, {"state": "the path's start", "is": "a minimum", "energy_eV": 0.0, "lengths_Å": {"Si49–Si41": 2.35, "Si49–Si48": 2.35}}, {"state": "the path's end", "is": "no minimum, but the point to which the atoms were dragged", "energy_eV": 4.45, "lengths_Å": {"Si49–Si41": 4.17, "Si49–Si48": 3.71}}, {"state": "the surface after the step", "is": "a minimum", "stiff_vibrations_per_cm": [2150, 2152], "bonded_neighbours_Å": {"Si41": "Si37 2.35, Si34 2.38, Si50 2.45", "Si48": "Si36 2.35, Si33 2.38, Si56 2.45"}, "hirshfeld_charges_e": {"Si41": 0.01, "Si48": 0.02}, "gap_eV": {"r²SCAN+rVV10": 1.01, "HSE06-D3(BJ)": 1.39}, "band_edges_from_the_vacuum_eV": {"r²SCAN+rVV10": {"highest_filled": -5.36, "lowest_empty": -4.35}, "HSE06-D3(BJ)": {"highest_filled": -5.59, "lowest_empty": -4.2}}, "dipole_e_Å": 0.01}, {"state": "the leaving gas", "is": "a molecule of SiH₂", "stiff_vibrations_per_cm": [2038, 2040], "bonded_neighbours_Å": {"Si49": "H81 1.52, H73 1.52"}, "hirshfeld_charges_e": {"Si49": 0.22}, "homo_lumo_gap_eV": {"r²SCAN+rVV10": 2.24, "HSE06-D3(BJ)": 3.01}}]}, "structures": {"about": "Positions in Å of the reacting groups and the atoms that hold them, with the vacuum along +z. The minima and saddles are r²SCAN+rVV10's. The slab is periodic in its plane, so two bonded atoms may be printed a cell apart.", "the path's start": "Si33 -0.03 5.43 12.45; Si34 2.73 8.18 12.45; Si36 2.76 2.76 12.29; Si37 5.39 5.39 12.29; Si41 4.12 6.76 13.73; Si48 1.39 4.03 13.73; Si49 2.62 5.53 15.05; Si50 5.94 7.65 14.94; Si56 0.50 2.21 14.94; H73 1.65 6.50 15.63; H81 3.29 4.86 16.20", "the surface after the step": "Si33 0.01 5.47 12.48; Si34 2.69 8.14 12.48; Si36 2.78 2.78 12.26; Si37 5.37 5.37 12.26; Si41 3.89 6.49 13.70; Si48 1.66 4.26 13.69; Si50 5.77 7.50 14.91; Si56 0.65 2.38 14.91"}, "run_times": ["search for the lowest product with the learned potential PET-MAD and D3(BJ), 2 runs (82 atoms): 140 to 184 s each on 16 vCPUs (AMD EPYC).", "relaxations with the learned potential PET-MAD and D3(BJ) (82 atoms): 124 s on 8 vCPUs (AMD EPYC).", "search for the step's paths with the learned potential PET-MAD and D3(BJ) (82 atoms): 189 s on 16 vCPUs (Intel Xeon).", "starts for a second search with the learned potential PET-MAD and D3(BJ) (82 atoms): 136 s on 8 vCPUs (AMD EPYC).", "searches for saddles and their ends with a learned potential, and not DFT (82 atoms): 23 s on one shared H100.", "first guesses at the step's saddles with the learned potential PET-MAD and D3(BJ) (82 atoms): 156 s on 16 vCPUs (AMD EPYC).", "relaxations with a learned potential, and not DFT (79 atoms): 6 s on one shared H100.", "checks of the proposed structures with the learned potential PET-MAD and D3(BJ) (82 atoms): 24 s on 8 vCPUs (AMD EPYC).", "single points of a molecule or a capped cluster in HSE06-D3(BJ), ωB97M-V, r²SCAN+rVV10, in a triple-zeta basis, in PySCF, 2 runs (29 to 32 atoms): 291 to 422 s each on 16 vCPUs (AMD EPYC).", "single points of a molecule or a capped cluster in HSE06-D3(BJ), ωB97M-V, r²SCAN+rVV10, in a triple-zeta basis, in PySCF (3 atoms): 15 s on 8 vCPUs (AMD EPYC)."]}